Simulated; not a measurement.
{"formula": "Sr2CrWO6", "space_group": "P2_1/c", "property": "dielectric response", "method": {"name": "r²SCAN+U (U = 1 eV on Cr and 3 eV on W) finite displacements for the vibrations and the Born charges, by forces and Berry phases, and HSE06 perturbation theory for the electronic permittivity, at 0 K, in its magnetic order", "program": "dft", "known_error": "In our tests of this method on magnetic insulators in which HSE06 gave a value, most of them with a U, the electronic permittivity was typically 5% from the measured one (12 crystals, whose mean errors reached 10%), and the static one typically 7% (15, many measured at room temperature, whose mean errors reached 21%), but no tested crystal had a moment on a 4d or 5d metal."}, "notes": ["The indices and the reflectance, at normal incidence, hold well below the gap and above the vibrations, and the polarisability is by Clausius and Mossotti's relation. A single permittivity is a mean over directions, and the single index and the reflectance follow from the mean electronic permittivity. The principal indices are listed lowest first, and the birefringence is their spread.", "Tensors have x along a and y in the plane of a and b, and a Born tensor is that of the atom at its site's listed position, with a row for each direction of the field. An element's sites are numbered in the structure's order.", "The listed frequencies are harmonic, at Γ and transverse, with each degenerate set given once. Stability away from Γ wasn't calculated.", "The values leave out spin–orbit coupling.", "The remaining notes are on the crystal's structure and ground state.", "The gap in r²SCAN+U may be too narrow, but a U on Mo or W can also open a gap in a crystal that is really a metal.", "The magnetic orders were compared without spin–orbit coupling, which is strong on W, and can change which is lowest.", "r²SCAN+U can choose the wrong magnetic order, or give one to a crystal that really has none."], "caution": "Some of these results are doubtful; see the notes after them.", "structure": {"cell": {"a": 5.555, "b": 5.527, "c": 9.682, "beta": 125.27}, "sites": [["Sr", "4e", 0.2493, 0.0064, 0.7488], ["Cr", "2a", 0, 0, 0], ["W", "2d", 0.5, 0, 0.5], ["O", "4e", 0.2136, -0.0001, 0.2489], ["O", "4e", 0.256, 0.7407, 0.0193], ["O", "4e", 0.2839, 0.2448, 0.017]], "relaxed_in": "r²SCAN+U (U = 1 eV on Cr and 3 eV on W)", "starting_structure": "a calculated one from the Alexandria database"}, "values": {"static_permittivity": 21.3, "electronic_permittivity": 6.01, "ionic_permittivity": 15.2, "refractive_index": 2.45, "principal_refractive_indices": [2.377, 2.389, 2.586], "birefringence": 0.209, "reflectance_below_the_gap": 0.177, "electronic_polarisability_Å3_per_formula_unit": 18.1, "static_permittivity_tensor": [[20.7, 0, -0.1], [0, 22.3, 0], [-0.1, 0, 20.7]], "electronic_permittivity_tensor": [[5.71, 0, -0.01], [0, 5.65, 0], [-0.01, 0, 6.69]], "born_charges_e": [{"site": "Sr", "mean": 2.58, "tensor": [[2.61, 0.02, -0.02], [-0.12, 2.59, 0.02], [0.04, 0.03, 2.54]]}, {"site": "Cr", "mean": 4.2, "tensor": [[4.1, -0.38, 0.14], [-0.3, 4.13, -0.08], [-0.17, -0.02, 4.38]]}, {"site": "W", "mean": 6.69, "tensor": [[6.88, -0.92, -0.32], [-0.69, 6.93, 0.12], [0.12, 0, 6.26]]}, {"site": "O1", "mean": -2.65, "tensor": [[-1.69, 0.12, -0.1], [0.1, -1.65, -0.04], [-0.13, 0.05, -4.61]]}, {"site": "O2", "mean": -2.63, "tensor": [[-3.25, 1.44, 0.07], [1.49, -3.15, -0.01], [0.12, 0, -1.49]]}, {"site": "O3", "mean": -2.75, "tensor": [[-3.16, -1.59, 0.14], [-1.53, -3.32, 0.16], [0, 0.02, -1.76]]}], "infrared_active_frequencies_cm-1": [99, 103, 110, 135, 138, 144, 149, 149, 162, 246, 255, 273, 278, 287, 287, 295, 300, 311, 313, 321, 325, 359, 360, 362, 404, 410, 472, 563, 577, 594, 598, 604, 609], "permittivity_that_each_adds": [0.0, 0.19, 0.0, 2.16, 0.64, 1.53, 0.92, 0.01, 0.0, 0.02, 0.06, 0.02, 0.49, 1.19, 0.81, 0.38, 0.96, 0.18, 0.42, 0.02, 0.08, 0.88, 0.74, 1.07, 0.09, 0.04, 0.0, 0.01, 0.7, 0.1, 0.42, 0.37, 0.72], "other_optical_frequencies_cm-1": [46, 49, 54, 102, 109, 137, 138, 142, 148, 173, 255, 285, 286, 298, 374, 389, 408, 425, 641, 655, 681, 743, 826, 848], "highest_polar_longitudinal_frequency_cm-1": 764}, "ground_state": {"method": "r²SCAN+U", "program": "dft", "energy_above_hull_meV_per_atom": 13, "magnetic_order": "ferrimagnetic"}, "notes_on_the_results": {"notes": ["Those differ slightly, which adds to the error of any difference between the runs, and can by itself fail a check.", "Perturbation theory here doesn't take r²SCAN with spin, so the electronic permittivity is HSE06's, on the same structure. The field's k-mesh was a little too coarse. So HSE06's response is corrected by half of the change that PBEsol+U shows from that mesh to a converged one, since HSE06's electronic permittivity changed by about that share in our tests. Uncorrected, the mean electronic permittivity is 5.99.", "Of the 15.2 that the ions add to the mean permittivity, 2.16 comes from the vibration at 135 cm⁻¹ (kinetic energy 61% Sr, 21% W and 13% O) and 1.53 from that at 144 cm⁻¹ (62% Sr, 22% W and 12% O). The lowest vibration that adds 0.1 or more is at 103 cm⁻¹ (58% Sr and 38% W), and adds 0.19. The polar vibrations' mean frequency, weighted by what each adds and taken over inverse squares, is 203 cm⁻¹.", "The lowest optical vibration's kinetic energy is 98% O, and the highest one's 100% O.", "Where the gap without exact exchange is narrow or closed, as it is here, HSE06's electronic permittivity can be far off.", "The structure's symmetry forbids piezoelectricity.", "For comparison, the crystal was relaxed again and calculated wholly in PBEsol, with a U of 2.8 eV on Cr and 6.2 eV on W. Its volume there is 1.1% smaller. Its gap on the k-mesh is then 1.19 eV. That gives a mean electronic permittivity of 5.83 and a static one of 21.0, with the lowest vibration at 65 cm⁻¹. That relaxation, and any run in PBEsol with phonons or Berry phases, count in this record's times, but not in its values.", "The remaining notes are on the crystal's structure and ground state.", "The lowest calculated mixture of competing phases rests on the fitted energy of W, with which that metal's compounds are usually off by 0.1 eV for each of its atoms, and seldom by over 0.3. Alloys and other metal-rich compounds of W are left out in r²SCAN+U, and one of them might lower the mixture."]}, "run_times": {"this_property": ["r²SCAN+U finite-difference Γ-point phonons with their ground state (20 atoms, 150 k-points, spin-polarised): 28 min on 16 vCPUs (Intel Xeon).", "r²SCAN+U single point with Berry-phase polarisation, 31 runs (20 atoms, 245 k-points, spin-polarised): 48 s to 4.5 min each on 16 vCPUs, summing to 63 min.", "HSE06 single point (20 atoms, 36 k-points, spin-polarised): 4.3 min on 16 vCPUs (Intel Xeon).", "HSE06 DFPT permittivity and Born charges with their ground state (20 atoms, 36 k-points, spin-polarised): 30 min on 32 vCPUs (Intel Xeon).", "PBEsol+U single point, 6 runs (20 atoms, spin-polarised): from 16 s (24 k-points, light settings) to 24 s (36 k-points) on 4 vCPUs (Intel Xeon), summing to 2.0 min.", "PBEsol+U single point (20 atoms, 150 k-points, spin-polarised): 19 s on 16 vCPUs (Intel Xeon).", "PBEsol+U search for the lowest filling of the orbitals, 3 runs (20 atoms, 12 k-points, spin-polarised, light settings): 15 s to 2.1 min each on 4 vCPUs (Intel Xeon), summing to 2.7 min.", "PBEsol+U single point with band energies, 6 runs (20 atoms, 150 k-points, spin-polarised): from 24 s (bands at 20 k-points) to 61 s (bands at 92 k-points) on 16 vCPUs (Intel Xeon), summing to 3.6 min.", "PBEsol+U DFPT permittivity and Born charges with their ground state (20 atoms, 36 k-points, spin-polarised): 2.5 min on 16 vCPUs (Intel Xeon).", "PBEsol+U DFPT permittivity and Born charges with their ground state (20 atoms, 96 k-points, further k-points of its own for the field's response, spin-polarised): 2.1 min on 16 vCPUs (Intel Xeon).", "PBEsol+U relaxation, 2 runs (20 atoms, spin-polarised): 26 s (36 k-points, 10 steps) and 31 s (150 k-points, 2 steps) on 16 vCPUs (Intel Xeon).", "PBEsol+U DFPT Γ-point phonons, permittivity and Born charges with their ground state (20 atoms, 96 k-points, further k-points of its own for the field's response, spin-polarised): 6.3 min on 16 vCPUs (Intel Xeon).", "Together these used 46 vCPU-hours."]}}